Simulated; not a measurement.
{"formula": "MgSbF5", "space_group": "P2_1/c", "property": "spin–orbit splittings at the band edges", "method": {"name": "r²SCAN with spin–orbit coupling", "program": "dft", "known_error": "In our tests on 11 semiconductors with no atom heavier than tellurium, r²SCAN's split-off energies were typically 5% under the measured ones (in Carrier and Wei, arXiv:cond-mat/0403409), while its gaps are usually too narrow, and its spin splittings have had only one test against measurement (Sakano et al., arXiv:1205.3005)."}, "notes": ["The bands, and so the gap, were made self-consistent with spin–orbit coupling, with no atom moved.", "The crystal has an inversion, which with time reversal keeps every level twofold, so no band's spins are split.", "Coordinates of k are in the reciprocal axes of the conventional cell.", "The remaining notes are on the crystal's structure and ground state.", "The gap of a halide in r²SCAN is typically 25 to 35% too narrow, by our tests."], "caution": "The crystal's structure or ground state is in some doubt; see the notes after the results.", "structure": {"cell": {"a": 5.575, "b": 9.967, "c": 8.055, "beta": 121}, "sites": [["Mg", "4e", 0.0299, 0.0255, 0.3115], ["Sb", "4e", 0.4465, 0.723, 0.6707], ["F", "4e", 0.1354, 0.6031, 0.0347], ["F", "4e", 0.1929, 0.6748, 0.391], ["F", "4e", 0.2099, 0.5657, 0.6888], ["F", "4e", 0.3116, 0.0803, 0.8456], ["F", "4e", 0.3418, 0.1532, 0.4399]], "relaxed_in": "r²SCAN", "starting_structure": "a calculated one from the Materials Project"}, "values": {"r²SCAN_gap_without_the_coupling_eV": 4.71, "r²SCAN_gap_with_the_coupling_eV": 4.67, "valence_top_at": "near k = (0.42, 0, −0.04)", "conduction_bottom_at": "zone-boundary point k = (0.5, 0, 0)", "valence_spin_splitting_meV": 0, "valence_spin_splitting_coefficient_α_eV_Å": 0, "conduction_spin_splitting_meV": 0, "conduction_spin_splitting_coefficient_α_eV_Å": 0}, "ground_state": {"method": "r²SCAN", "program": "dft", "energy_above_hull_meV_per_atom": 39, "magnetic_order": "none"}, "notes_on_the_results": {"notes": ["Without the coupling, neither edge is a threefold level that lies clear of the other bands, so no split-off energy is given.", "The remaining notes are on the crystal's structure and ground state.", "Learned potentials relaxed some other structures of this formula and put them higher, and DFT didn't calculate them, so one may still be lower."]}, "run_times": {"this_property": ["r²SCAN+SOC single point with band energies (28 atoms, 24 k-points, with a search for the band edges over many further k-points): 26 s on 16 vCPUs (AMD EPYC)."]}}